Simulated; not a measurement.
{"formula": "WTeSe", "space_group": "C2/m", "property": "electric field gradients and quadrupole couplings", "method": {"name": "r²SCAN+rVV10", "program": "dft", "known_error": "In our tests on 74 crystals, 83 quadrupole couplings of various elements lay typically 10% from the measured ones, and within 25% four times in five, though small ones can be far off."}, "notes": ["The gradients are for atoms at rest. Vzz is the tensor's principal value of largest size.", "Spin–orbit coupling is left out, which can move the gradients at and beside W and Te. In our tests it moved some heavy elements' by next to nothing, and Bi's in Bi₂Se₃ by over half.", "We haven't compared a gradient at W with measurement, so the known error doesn't cover it."], "caution": "Some of these results are doubtful; see the notes after them.", "values": {"sites": {"W": {"Vzz_1e21_V_per_m2": -16.4, "asymmetry": 0.64}, "Te": {"Vzz_1e21_V_per_m2": 33.8, "asymmetry": 0.89}, "Se": {"Vzz_1e21_V_per_m2": -6.15, "asymmetry": 0.34, "Vzz_axis": "at 47° to its shortest bond (to W)"}}}, "structure": {"cell": {"a": 15.1, "b": 3.351, "c": 6.243, "beta": 114.61}, "sites": [["W", "4i", 0.2428, 0, 0.316], ["Te", "4i", 0.1385, 0, 0.8187], ["Se", "4i", 0.386, 0, 0.7168]], "relaxed_in": "r²SCAN+rVV10", "starting_structure": "a calculated one from the Alexandria database"}, "ground_state": {"method": "r²SCAN+rVV10", "program": "dft", "energy_above_hull_meV_per_atom": 16, "magnetic_order": "none"}, "notes_on_the_results": {"notes": ["By Löwdin's projections, Se's p orbital along the axis of Vzz holds 1.49 electrons, and the two across it 1.40 each on average. These counts move charge from anions to cations, so they compare only between sites with like neighbours, and to about 0.03 electron. In our tests an imbalance of under 0.2 electron followed the gradient poorly.", "At W and Te, a coarser mesh of k-points may change the gradient by up to a quarter, or by 0.04 × 10²¹ V/m² where it is small.", "Where the asymmetry is near 1, Vzz's sign and axis say little.", "The remaining notes are on the crystal's structure and ground state.", "Learned potentials relaxed some other structures of this formula and put them higher, and DFT didn't calculate them, so one may still be lower."]}, "run_times": {"this_property": ["r²SCAN+rVV10 single point with electric field gradients, 2 runs (6 atoms): 16 s (1,440 k-points) and 46 s (3,000 k-points) on 16 vCPUs.", "r²SCAN+rVV10 single point (6 atoms, 648 k-points): 13 s on 16 vCPUs (AMD EPYC).", "Together these used 20 vCPU-minutes."]}}